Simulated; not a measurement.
{"formula": "CaLaFeVO6", "space_group": "Pc", "property": "a calculation that gave no result", "of": {"calculation": "magnetocrystalline anisotropy", "settings": {"functional": "r2SCAN", "self-consistent": false}}, "method": {"name": "magnetocrystalline anisotropy, for the crystal as relaxed in r²SCAN+U (U = 2.5 eV on Fe and 1 eV on V)", "program": "dft"}, "notes": ["The remaining notes are on the crystal's structure and ground state.", "In our tests on oxides, the gap in r²SCAN with a U missed measured ones by 0.5 eV on average, and was about as often too wide as too narrow.", "r²SCAN+U can choose the wrong magnetic order, or give one to a crystal that really has none."], "caution": "The crystal's structure or ground state is in some doubt; see the notes after the results.", "structure": {"cell": {"a": 5.472, "b": 5.54, "c": 9.368, "beta": 125.65}, "sites": [["Ca", "2a", 0, 0.2072, 0], ["La", "2a", 0.4787, 0.2789, 0.4996], ["Fe", "2a", 0.2374, 0.251, 0.7507], ["V", "2a", 0.7361, 0.2498, 0.2486], ["O", "2a", 0.0558, 0.033, 0.2877], ["O", "2a", 0.4122, 0.4581, 0.2092], ["O", "2a", 0.486, 0.0302, 0.7132], ["O", "2a", 0.5791, 0.2627, 0.0114], ["O", "2a", 0.9118, 0.2327, 0.4902], ["O", "2a", 0.9905, 0.4652, 0.793]], "relaxed_in": "r²SCAN+U (U = 2.5 eV on Fe and 1 eV on V)", "starting_structure": "a calculated one from the Materials Project"}, "ground_state": {"method": "r²SCAN+U", "program": "dft", "energy_above_hull_meV_per_atom": 18, "magnetic_order": "antiferromagnetic"}, "notes_on_the_results": {"notes": ["The anisotropy is not settled, since the spins' response to spin–orbit coupling comes out unstable. An unstable response may be the method's fault, or the calculated collinear order may be no minimum.", "The remaining notes are on the crystal's structure and ground state.", "One compound that might be among its lowest competing phases, Ca₃Fe₂V₃O₁₂ (structure by analogy, space group Ia-3d, with 80 atoms in its primitive cell), went uncalculated, so the energy above the hull may be too low.", "The lowest calculated mixture of competing phases rests on the fitted energy of Fe, with which that metal's compounds are usually off by 0.1 eV for each of its atoms, and seldom by over 0.3. Alloys and other metal-rich compounds of Fe are left out in r²SCAN+U, and one of them might lower the mixture."]}, "run_times": {"this_calculation": ["r²SCAN single point with force-theorem magnetic anisotropy, stopped by an error, 3 runs (20 atoms, 64 k-points, spin-polarised): 1.7 to 3.0 min each on 16 vCPUs (AMD EPYC), summing to 6.3 min."]}}